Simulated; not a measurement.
{"formula": "RuIr3Cu2B3", "space_group": "Amm2", "property": "electric field gradients and quadrupole couplings", "method": {"name": "r²SCAN", "program": "dft", "known_error": "These runs use the DFT code's usual PAW data, as the ground state did."}, "notes": ["The gradients are for atoms at rest. Vzz is the tensor's principal value of largest size. A coupling is the size of eQVzz/h, for the isotope's tabulated quadrupole moment Q (Stone, IAEA, INDC(NDS)-0833, 2021). A site's number counts its element's sites in the structure's order.", "Spin–orbit coupling is left out, which can move the gradients at and beside Ir. In our tests it moved some heavy elements' by next to nothing, and Bi's in Bi₂Se₃ by over half.", "The gradients are those of the magnetic state, whose order, uneven filling of the orbitals or slight distortion can give a site a gradient or an asymmetry that the structure's symmetry forbids. Where it makes a site's atoms differ, the largest is given. An NQR line leaves out the hyperfine field of that order, which would split it."], "caution": "The crystal's structure or ground state is in some doubt; see the notes after the results.", "structure": {"cell": {"a": 2.811, "b": 2.823, "c": 25.291}, "sites": [["Ru", "2a", 0, 0, 0], ["Ir", "2a", 0, 0, 0.3997], ["Ir", "2b", 0.5, 0, 0.0999], ["Ir", "2b", 0.5, 0, 0.7001], ["Cu", "2a", 0, 0, 0.2715], ["Cu", "2b", 0.5, 0, 0.8276], ["B", "2a", 0, 0, 0.164], ["B", "2b", 0.5, 0, 0.5371], ["B", "2b", 0.5, 0, 0.9335]], "relaxed_in": "r²SCAN", "starting_structure": "a calculated one, made by putting other elements into a structure from the Materials Project or the Crystallography Open Database and relaxing it with the learned potential PET-OMat"}, "values": {"sites": {"Ru": {"Vzz_1e21_V_per_m2": -3.19, "asymmetry": 0.68, "isotope": "101Ru", "quadrupole_coupling_size_MHz": 35.5, "highest_NQR_line_MHz": 9.91}, "Ir1": {"Vzz_1e21_V_per_m2": -10.7, "asymmetry": 0.44, "Vzz_axis": "along a", "isotope": "191Ir", "quadrupole_coupling_size_MHz": 211, "highest_NQR_line_MHz": 109}, "Ir2": {"Vzz_1e21_V_per_m2": -4.48, "asymmetry": 0.12, "Vzz_axis": "along a", "isotope": "191Ir", "quadrupole_coupling_size_MHz": 88.4, "highest_NQR_line_MHz": 44.3}, "Ir3": {"Vzz_1e21_V_per_m2": -9.94, "asymmetry": 0.61, "Vzz_axis": "along a", "isotope": "191Ir", "quadrupole_coupling_size_MHz": 196, "highest_NQR_line_MHz": 104}, "Cu1": {"Vzz_1e21_V_per_m2": -0.51, "asymmetry": 0.71, "isotope": "63Cu", "quadrupole_coupling_size_MHz": 2.7, "highest_NQR_line_MHz": 1.46}, "Cu2": {"Vzz_1e21_V_per_m2": -0.76, "asymmetry": 0.49, "isotope": "63Cu", "quadrupole_coupling_size_MHz": 4.03, "highest_NQR_line_MHz": 2.09}, "B1": {"Vzz_1e21_V_per_m2": 0.43, "asymmetry": 0.07, "isotope": "11B", "quadrupole_coupling_size_MHz": 0.423, "highest_NQR_line_MHz": 0.212}, "B2": {"Vzz_1e21_V_per_m2": 0.61, "asymmetry": 0.36, "isotope": "11B", "quadrupole_coupling_size_MHz": 0.603, "highest_NQR_line_MHz": 0.308}, "B3": {"Vzz_1e21_V_per_m2": 0.31, "asymmetry": 0.34, "isotope": "11B", "quadrupole_coupling_size_MHz": 0.302, "highest_NQR_line_MHz": 0.154}}}, "ground_state": {"method": "r²SCAN", "program": "dft", "energy_above_hull_meV_per_atom": 19, "magnetic_order": "ferromagnetic", "kind_of_order_is_decided_in_this_method": false}, "notes_on_the_results": {"notes": ["By Löwdin's projections in the DFT code, Ir1's d orbitals hold 7.91 electrons, and dxy + dx²−y² − (dxz + dyz)/2 − dz² is +0.10, with z along the axis of Vzz; Ir2's d orbitals hold 7.81 electrons, and dxy + dx²−y² − (dxz + dyz)/2 − dz² is −0.08, with z along the axis of Vzz; Ir3's d orbitals hold 7.94 electrons, and dxy + dx²−y² − (dxz + dyz)/2 − dz² is +0.12, with z along the axis of Vzz. These counts move charge from anions to cations, so they compare only between sites with like neighbours, and to about 0.03 electron. A positive imbalance makes Vzz more positive, but uneven p orbitals, which aren't counted, often outweigh it.", "The gradient at Ir1, Ir2 and Ir3 is less sure than the known error says.", "At Ru, Cu1, Cu2, B1, B2 and B3, a coarser mesh of k-points may change the gradient by up to a quarter, or by 0.04 × 10²¹ V/m² where it is small.", "The remaining notes are on the crystal's structure and ground state.", "The magnetic order is undecided, since the lowest states are too close to rank with confidence. DFT often gives a metal weak moments that the real one lacks, so this one's may not be real.", "We don't give the band gap with spin–orbit coupling, which is in doubt."]}, "run_times": {"this_property": ["r²SCAN single point with electric field gradients (9 atoms, 4,048 k-points, spin-polarised): 4.8 min on 16 vCPUs (Intel Xeon).", "r²SCAN single point with electric field gradients on a coarser k-mesh as a check (9 atoms, 1,872 k-points, spin-polarised): 3.8 min on 16 vCPUs (Intel Xeon).", "r²SCAN single point (9 atoms, 864 k-points, spin-polarised): 75 s on 16 vCPUs (AMD EPYC).", "Together these used 2.6 vCPU-hours."]}}